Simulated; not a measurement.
{"series": "Exchange of hydroxide, oxide or water for H₃PO₄, to give Ti(IV) with 1 × phosphate, at a net charge of q", "what_changes": "the net charge q, by protons", "about": "These values are gathered from the members' own records, and the series may have further members that aren't given here. A pair of members is compared in the methods that have both. The methods disagree on it if two put it in opposite orders, each by more than any stated margin, and it's otherwise too close to tell if one is within that margin. Signs are counted likewise. A percentage is null where the mean size is within the margin. Agreement between methods doesn't show that they're right.", "quantities": [{"quantity": "log₁₀ K of exchange, with 12 outer waters", "methods_and_checks": ["Single points in def2-TZVPD and SMD water, with any CCSD(T) in a local approximation (DLPNO) and near its basis limit, on B3LYP-D4's structures and vibrations of the lowest forms that a learned potential proposed, at 25 °C. Any CCSD(T) has ωB97M-V's outer waters. All methods share their arrangements, which scatter by about 6 kJ/mol a solute, so small differences between members may be chance. We found too few measured constants of this sort to check it. As a rough guide, this is the check of our binding constants. Against 553 binding constants that were measured, or follow from measured constants, ωB97M-V's values with 12 outer waters were 2.5 powers of ten off on average (50% of their mean size), with a mean error of +1.8.", "The local approximation can err more for a metal's oxo ions than for other species. On seven such reactions it was within 0.04 eV of canonical CCSD(T) for four, and off by 1.0, 2.2 and 2.3 powers of ten for the rest, the last being for HMnO₄'s pKa with no outer waters, which it puts at −2.0 against the canonical −4.3 (about 50% off)."], "members": [{"member": "q = +2", "note": "[TiO(H₂O)₅]²⁺ + H₃PO₄ ⇌ [TiO(H₃PO₄)(H₂O)₄]²⁺ + H₂O.", "ωB97M-V": -0.1, "PBE0-D3(BJ)": -0.9, "r²SCAN-D4": -1.4, "CCSD(T)": -0.7}, {"member": "q = 0", "note": "[Ti(OH)₄(H₂O)₂] + H₃PO₄ ⇌ [TiO(HPO₄)(H₂O)₄] + H₂O.", "ωB97M-V": 7.6, "PBE0-D3(BJ)": 6.7, "r²SCAN-D4": 4.5}, {"member": "q = −2", "note": "[TiO(OH)₄]²⁻ + H₃PO₄ ⇌ [Ti(PO₄)(OH)₃(H₂O)]²⁻ + H₂O.", "ωB97M-V": 12.0, "PBE0-D3(BJ)": 11.3, "r²SCAN-D4": 10.3}]}, {"quantity": "log₁₀ K of exchange, with no outer waters", "methods_and_checks": ["Single points in def2-TZVPD and SMD water, with any CCSD(T) in a local approximation (DLPNO) and near its basis limit, on B3LYP-D4's structures and vibrations of the lowest forms that a learned potential proposed, at 25 °C. Each species' form was chosen by ωB97M-V, allowing for outer waters, and so needn't be its lowest without them, or in another method. We found too few measured constants of this sort to check it. As a rough guide, this is the check of our binding constants. Against 553 binding constants that were measured, or follow from measured constants, ωB97M-V's values with no outer waters were 9.3 powers of ten off on average (185% of their mean size), with a mean error of +9.3.", "The local approximation can err more for a metal's oxo ions than for other species. On seven such reactions it was within 0.04 eV of canonical CCSD(T) for four, and off by 1.0, 2.2 and 2.3 powers of ten for the rest, the last being for HMnO₄'s pKa with no outer waters, which it puts at −2.0 against the canonical −4.3 (about 50% off)."], "members": [{"member": "q = +2", "note": "[TiO(H₂O)₅]²⁺ + H₃PO₄ ⇌ [TiO(H₃PO₄)(H₂O)₄]²⁺ + H₂O.", "ωB97M-V": -0.1, "PBE0-D3(BJ)": 1.0, "r²SCAN-D4": 0.4, "LC-ωPBE-D3(BJ)": 0.7, "CCSD(T)": -0.7}, {"member": "q = 0", "note": "[Ti(OH)₄(H₂O)₂] + H₃PO₄ ⇌ [TiO(HPO₄)(H₂O)₄] + H₂O.", "ωB97M-V": 6.8, "PBE0-D3(BJ)": 7.1, "r²SCAN-D4": 5.6}, {"member": "q = −2", "note": "[TiO(OH)₄]²⁻ + H₃PO₄ ⇌ [Ti(PO₄)(OH)₃(H₂O)]²⁻ + H₂O.", "ωB97M-V": 21.6, "PBE0-D3(BJ)": 22.4, "r²SCAN-D4": 23.1, "LC-ωPBE-D3(BJ)": 22.1}]}, {"quantity": "the product's shortest bond from the centre to that ligand, in Å", "methods_and_checks": ["B3LYP-D4 in C-PCM water, with no outer waters. Each species' form was chosen by ωB97M-V, allowing for outer waters, and so needn't be its lowest without them, or in another method."], "members": [{"member": "q = +2", "note": "In [TiO(H₃PO₄)(H₂O)₄]²⁺.", "B3LYP-D4": 2.002}, {"member": "q = 0", "note": "In [TiO(HPO₄)(H₂O)₄].", "B3LYP-D4": 1.913}, {"member": "q = −2", "note": "In [Ti(PO₄)(OH)₃(H₂O)]²⁻.", "B3LYP-D4": 1.99}]}]}